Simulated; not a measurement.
{"formula": "ZrIrAs", "space_group": "F-43m", "property": "band gap", "method": {"name": "HSE06, without phonons or spin–orbit coupling, but for the values that name the coupling", "program": "dft", "known_error": "In our tests on nine compounds of Pd, Pt or Ir without moments, none an oxide, fluoride or chloride, HSE06 missed the measured gap by 0.3 eV on average, either way."}, "notes": ["In our tests on eight semiconductors of Ru or Ir, HSE06's gaps were 0.3 eV wider than measured on average, and r²SCAN's were the nearer in six.", "The change that spin–orbit coupling makes to the gap is from HSE06 made self-consistent with it."], "structure": {"cell": {"a": 6.123}, "sites": [["Zr", "4a", 0, 0, 0], ["Ir", "4c", 0.25, 0.25, 0.25], ["As", "4b", 0.5, 0.5, 0.5]], "relaxed_in": "r²SCAN", "starting_structure": "a calculated one from the Materials Project"}, "values": {"band_gap_eV": 1.06, "gap_type": "direct", "valence_top_at": "Γ", "conduction_bottom_at": "Γ", "least_direct_gap_eV": 1.06, "band_gap_with_spin_orbit_eV": 0.87, "least_direct_gap_with_spin_orbit_eV": 0.87}, "ground_state": {"method": "r²SCAN", "program": "dft", "energy_above_hull_meV_per_atom": 0, "band_gap_eV": 0.66, "band_gap_with_spin_orbit_eV": 0.48, "magnetic_order": "none"}, "run_times": {"this_property": ["HSE06 single point with band energies (3 atoms, 7×7×7 k-mesh, bands at 1 k-point): 8 s on 16 vCPUs (AMD EPYC).", "HSE06 single point (3 atoms, 4×4×4 k-mesh): 3 s on 16 vCPUs (AMD EPYC).", "HSE06+SOC single point (3 atoms, 4×4×4 k-mesh): 24 s on 16 vCPUs (AMD EPYC).", "Together these used 9.3 vCPU-minutes."]}}